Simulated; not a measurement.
{"formula": "CdSiSb2", "space_group": "I-42d", "property": "lattice thermal conductivity", "of": {"temperature_K": 300}, "method": {"name": "the phonons' Boltzmann equation with three-phonon, four-phonon and isotope scattering, and wave-like tunnelling between branches, on forces from r²SCAN+rVV10", "program": "The DFT code, phono3py 4.13 and FourPhonon 1.3, with our own scripts for the force constants", "known_error": "In our test of r²SCAN near 300 K on 44 crystals that are bonded in three dimensions, it lay typically 13% above single crystals' measured values and 50% above polycrystals', and one in ten was off by a factor of 2."}, "notes": ["The crystal is taken as perfectly ordered, and any mixing of its elements on one kind of site, as in a solid solution, would usually lower the conductivity, and greatly if their masses differ widely.", "The conductivity is a mean over directions, for the perfect lattice as it is at 0 K, whether or not that survives to this temperature.", "The force constants were fitted to the forces in 140 randomly displaced supercells, with Born charges found by perturbation theory with r²SCAN.", "The strongest bonds set the cubic forces' share, which says little of a loosely held atom.", "The carriers' medians are weighted by the heat that each mode carries, and that of the free path needn't be the product of the other two. These medians follow whichever modes still carry the heat, so more scattering can raise them.", "Branches are counted from the lowest at each wavevector.", "The phonons' mesh has 1,210 wavevectors, and a listed mode's share of the heat is that of all its equivalent wavevectors together. The modes nearest Γ also stand for the longer waves that the mesh misses, so their shares, and those of the lowest frequencies, depend on the mesh. The four-phonon rates are sampled at random, so the lifetime and share of a mode that is scattered mostly that way can be far off.", "Tunnelling between branches is in the conductivity, and is left out of the shares of the heat and of the medians.", "The grains' walls are taken to scatter every phonon. The values by axis within one grain have the bulk crystal's tunnelling.", "Wavevectors q are in the reciprocal axes of the conventional cell.", "The values leave out spin–orbit coupling.", "The remaining notes are on the crystal's structure and ground state.", "Without spin–orbit coupling, a narrow gap in r²SCAN+rVV10 of a compound of Sb, Te, Hg or Tl can be too wide as well as too narrow.", "With spin–orbit coupling a gap in r²SCAN+rVV10 is usually too narrow, so it needn't be nearer the real one than the gap without."], "values": {"conductivity_W_per_m_K": 5.9, "conductivity_by_axis_W_per_m_K": {"a": 6.2, "b": 6.2, "c": 5.5}, "isotopically_pure_conductivity_W_per_m_K": 6.0, "conductivity_in_100_nm_grains_W_per_m_K": 2.7, "conductivity_by_axis_within_one_100_nm_grain_W_per_m_K": {"a": 3.0, "b": 3.0, "c": 2.1}, "frequency_below_which_heat_is_carried_in_100_nm_grains_cm-1": {"50%": 49, "90%": 116}, "percent_of_heat_by_the_lowest_three_branches_in_100_nm_grains": 39, "lattice_thermal_diffusivity_mm2_per_s": 4.6, "isochoric_heat_capacity_MJ_per_m3_K": 1.29, "heat_carriers": {"median_free_path_nm": 170, "median_speed_km_per_s": 1.9, "median_lifetime_ps": 77, "percent_of_heat_capacity_that_carries_half_the_heat": 0.58}, "frequency_below_which_heat_is_carried_cm-1": {"50%": 27, "90%": 87}, "percent_of_heat_by_frequency_cm-1": {"0 to 20": 36, "20 to 40": 30, "40 to 60": 17, "60 to 80": 6, "80 to 100": 4, "100 to 120": 3, "over 120": 4}, "percent_of_heat_by_branch": {"1": 26, "2": 25, "3": 15, "4": 4, "5": 10, "6": 4, "7 to 24": 14}, "modes_that_carry_the_most_heat": [{"branch": 2, "at": "q = (1/11, 0, 0)", "equivalent_wavevectors": 4, "frequency_cm-1": 12, "speed_km_per_s": 2.3, "lifetime_ps": 550, "percent_of_heat": 5.0}, {"branch": 3, "at": "q = (1/11, 0, 0)", "equivalent_wavevectors": 4, "frequency_cm-1": 18, "speed_km_per_s": 3.8, "lifetime_ps": 180, "percent_of_heat": 4.4}, {"branch": 3, "at": "q = (0, 0, 1/5)", "equivalent_wavevectors": 2, "frequency_cm-1": 20, "speed_km_per_s": 3.5, "lifetime_ps": 300, "percent_of_heat": 3.7}, {"branch": 3, "at": "q = (1/11, 0, 1/5)", "equivalent_wavevectors": 8, "frequency_cm-1": 29, "speed_km_per_s": 3.7, "lifetime_ps": 78, "percent_of_heat": 3.4}, {"branch": 1, "at": "q = (1/11, 0, 0)", "equivalent_wavevectors": 4, "frequency_cm-1": 11, "speed_km_per_s": 2.3, "lifetime_ps": 380, "percent_of_heat": 3.3}, {"branch": 1, "at": "q = (1/11, 0, 1/5)", "equivalent_wavevectors": 8, "frequency_cm-1": 12, "speed_km_per_s": 1.6, "lifetime_ps": 350, "percent_of_heat": 3.0}, {"branch": 2, "at": "q = (1/11, 0, 1/5)", "equivalent_wavevectors": 8, "frequency_cm-1": 18, "speed_km_per_s": 2.3, "lifetime_ps": 150, "percent_of_heat": 2.7}, {"branch": 1, "at": "q = (1/11, 1/11, 0)", "equivalent_wavevectors": 4, "frequency_cm-1": 12, "speed_km_per_s": 1.7, "lifetime_ps": 500, "percent_of_heat": 2.3}], "heat_capacity_weighted_anharmonic_linewidth_percent_of_frequency": 1.0, "cubic_forces_at_classical_thermal_displacements_percent_of_harmonic": 19, "four_phonon_percent_of_heat_carrying_phonons_scattering": 20, "tunnelling_percent_of_conductivity": 2}, "structure": {"cell": {"a": 6.318, "c": 11.984}, "sites": [["Cd", "4a", 0, 0, 0], ["Si", "4b", 0, 0, 0.5], ["Sb", "8d", 0.2788, 0.25, 0.125]], "relaxed_in": "r²SCAN+rVV10", "starting_structure": "a calculated one from the Alexandria database"}, "ground_state": {"method": "r²SCAN+rVV10", "program": "dft", "energy_above_hull_meV_per_atom": 79, "magnetic_order": "none"}, "notes_on_the_results": {"notes": ["The conductivity would be 28% higher without four-phonon scattering, and 1% lower in the relaxation-time approximation.", "Our own correction for the longest sound waves, which phono3py's mesh samples poorly, gives 15% of the conductivity.", "Tunnelling isn't calculated again for the mean values without four-phonon scattering, with one isotope of each element and in grains, but is held at 0.10 W/(m K).", "By the fitted force constants, the lowest optical mode at Γ is 36 cm⁻¹, moving the atoms mostly perpendicular to c, with 50% of its kinetic energy on Cd and 48% on Sb; and the lowest mode of the waves that double the cell, at the zone-boundary point q = (0, 0, 1), is 32 cm⁻¹, with 55% of its kinetic energy on Cd and 45% on Sb. Under 40 cm⁻¹ the fit can be off by tens of cm⁻¹, and can hide a weak instability.", "A separate calculation of its harmonic spectrum, by frozen waves, found no imaginary mode at its own wavevectors."]}, "run_times": {"this_property": ["Drawing of randomly displaced supercells: 1 s on 4 vCPUs (AMD EPYC).", "r²SCAN+rVV10 single point, 128 runs: from 9 s (24 atoms, 12 k-points) to 29 s (40 atoms, 16 k-points) on 16 vCPUs (AMD EPYC), summing to 30 min.", "r²SCAN+rVV10 single point, 16 runs (24 atoms, 9 k-points): 19 to 42 s each on 4 vCPUs (AMD EPYC), summing to 7.7 min.", "r²SCAN DFPT permittivity and Born charges with their ground state (8 atoms, 200 k-points, further k-points of its own for the field's response): 52 s on 16 vCPUs (AMD EPYC).", "phono3py and FourPhonon, phonon Boltzmann transport with three-phonon scattering and randomly sampled four-phonon processes, after a fit of force constants to given forces (8 atoms, 1,210 three-phonon q-points): 2.8 min on 16 vCPUs (AMD EPYC).", "Together these used 9.3 vCPU-hours."]}}